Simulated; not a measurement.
{"step": "Si–O + NH₃ → Si–NH₂ + H–O", "site": "one of the stack's own Si–O bonds", "place": "0.6 Å into the Si₀.₅Ge₀.₅ from interface 1, strained Si₀.₅Ge₀.₅(001) under SiO₂", "stack": "SiO₂ on strained Si₀.₅Ge₀.₅(001)", "series": ["the reactions of one bond (at Si104–O144, one of the stack's own Si–O bonds) in a stack of SiO₂ on strained Si₀.₅Ge₀.₅(001), by the reagent"], "model": "The clean cell has 208 atoms and is 10.9 × 10.9 Å in the plane. It repeats 18 Å of Si₀.₅Ge₀.₅ and 12 Å of amorphous SiO₂, with no vacuum. In the plane the Si₀.₅Ge₀.₅ has r²SCAN's lattice constant of Si (a = 5.444 Å). The alloy is ordered, but its atoms that bond to the film's anions are all Si, and so are those that bear H. Its band edges are those of a 16-atom cell, which in r²SCAN lay within 0.06 eV (about 10% of the gap) of the mean of six random 64-atom ones. The film is one small, fully bonded network of about 2.2 g/cm³, which stands in for the glass. The channel's atoms with one, two and three bonds to O number 2, 5 and 2 at interface 1, and 2, 5 and 0 at interface 2. The cell has the bonds of a model of SiO₂ on Si(001). That is one of 48 networks that were annealed by switching bonds under a model of springs, with six H atoms on chosen sorts of site. The learned potential PET-MAD relaxed the lowest, and r²SCAN chose among eight for a low energy, a clean gap, a small field in the channel and a usual density. The cell was aged until 47 anneals and pushes with PET-MAD proposed nothing that r²SCAN put 0.01 eV lower. r²SCAN then relaxed its atoms and its period. A real interface has many local structures, and this is only one. The disorder of so small a cell leaves a built-in field of about 0.5 V/nm in the film, in HSE06, which shifts its levels with depth.", "method": "Plane-wave PAW DFT in our DFT code, with waves that fade out about a cutoff of 510 eV and end at 561, the one k-point (¼, ¼, ¼) and 0.01 eV of Gaussian smearing. A model of springs sketched routes for this step, with its possible partners and the sides from which they meet. PET-MAD and another learned potential followed those, and proposed 5 routes. The meta-GGA r²SCAN took a single point at each one's top, and relaxed the ends of each, with all atoms free in a fixed lattice. It ran a climbing-image nudged elastic band of five inner images on 2 of them, and the one with about the lowest top is given, with a preference for the named bonds and for low ends. The screened hybrid HSE06 then relaxed that route's ends and band again. The values in the double range-separated hybrid HISS are single points on HSE06's structures. The values in r²SCAN+rVV10 and the GGA RPBE are single points on r²SCAN's structures. The periodic images of each stage's fitted dipole are removed by this study's own model of layered dielectrics. Every functional's start, top and end were solved with a search for lower electronic states. This is one step at one site of one model, and another mechanism can be lower. The energies have no vibrations, tunnelling or temperature.", "known_errors": "Against 10 measured activation energies of H₂'s reaction with dangling bonds and of the H's loss, with zero-point terms, HSE06 was 0.35 eV off on average (16% of their size). That missed our marks, but beat predicting no change between like cases. The others' mean misses were: HISS 0.36 eV (17%), r²SCAN 0.39 eV (18%). At the Si and Ge of a channel, its barriers counted from H₂ in the gas were on average 0.33 eV too low (21%), and its energies to free an H atom 0.48 eV too high (18%). Some of the measured barriers count from H₂ dissolved in the oxide, which could move that first error by 0.1 eV (6%) either way. Those are all in Si, SiGe, SiC or SiO₂, and no other material's, passivant's or step's energy was checked. In 162 cases drawn at random, a wider search from another seed found a top over 0.1 eV lower in r²SCAN for 11, by up to 1.05 eV (65% of its barrier). In 124 cases, VASP's r²SCAN barrier on the same structures differed by 0.01 eV on average (0.9%).", "notes": ["In HSE06 and r²SCAN the step between the relaxed ends differs from its name, as Si125–N209 also breaks.", "In r²SCAN the path passes a well of at least 0.33 eV, so it is more than one step, and only one of its tops was climbed."], "conventions": "The reaction energy is the end's less the start's. Each is this route's own local minimum, with the reactants or the products side by side, and their lowest form can lie well under it. Atoms keep their numbers in the clean stack, but for added ones and the site's own H, which follow those, and z runs across the layers. Each near atom is given in one periodic image, so a bond may cross the cell's edge. An IAO charge is an atom's charge in our DFT code's intrinsic atomic orbitals.", "bonds_in_HSE06": {"broken": ["Si104–O144", "Si125–N209", "N209–H212"], "formed": ["Si104–N209", "O144–H212"]}, "barrier_eV": {"HSE06": 1.68, "HISS": 1.76, "r²SCAN": 1.76, "r²SCAN+rVV10": 1.77, "RPBE": 1.7}, "reverse_barrier_eV": {"HSE06": 0.25, "HISS": 0.32, "r²SCAN": 0.25, "r²SCAN+rVV10": 0.26, "RPBE": 0.19}, "reaction_energy_eV": {"HSE06": 1.43, "HISS": 1.44, "r²SCAN": 1.52, "r²SCAN+rVV10": 1.51, "RPBE": 1.51}, "eV over the neutral site alone and NH₃ in the gas": {"start": {"HSE06": 0.57, "HISS": 0.53, "r²SCAN": 0.3, "r²SCAN+rVV10": 0.03, "RPBE": 1.15}, "top": {"HSE06": 2.25, "HISS": 2.29, "r²SCAN": 2.07, "r²SCAN+rVV10": 1.8, "RPBE": 2.85}, "end": {"HSE06": 2.0, "HISS": 1.97, "r²SCAN": 1.82, "r²SCAN+rVV10": 1.55, "RPBE": 2.65}}, "agreement_of_the_functionals": {"spread_of_the_barrier": "0.09 eV, or 5% of HSE06's barrier", "all_give_the_reaction_energy_one_sign": true}, "paths": {"HSE06": {"distance_along_it_angstrom": [0.0, 2.55, 4.79, 6.19, 8.73, 11.88, 13.03], "uncorrected_energy_eV": [0.0, 0.35, 0.24, 0.2, 0.48, 1.68, 1.42], "lengths_angstrom": {"Si104–O144": [1.66, 1.67, 1.67, 1.66, 1.68, 2.3, 2.35], "Si104–N209": [3.88, 3.47, 3.58, 3.86, 3.03, 1.84, 1.74], "Si125–N209": [2.05, 2.55, 2.24, 2.09, 2.96, 3.85, 3.72], "O144–H212": [2.85, 3.23, 2.67, 3.35, 2.4, 1.22, 0.97], "N209–H212": [1.01, 1.0, 1.02, 1.01, 1.01, 1.21, 2.06]}}, "r²SCAN": {"distance_along_it_angstrom": [0.0, 2.6, 4.87, 6.98, 10.0, 12.98, 14.17], "uncorrected_energy_eV": [0.0, 0.35, 0.22, 0.03, 0.49, 1.77, 1.51], "lengths_angstrom": {"Si104–O144": [1.66, 1.67, 1.67, 1.66, 1.68, 2.3, 2.35], "Si104–N209": [3.88, 3.44, 3.63, 3.86, 2.96, 1.84, 1.75], "Si125–N209": [2.07, 2.61, 2.22, 2.1, 3.01, 3.82, 3.7], "O144–H212": [2.83, 3.2, 2.7, 4.03, 2.35, 1.22, 0.97], "N209–H212": [1.02, 1.01, 1.02, 1.02, 1.01, 1.23, 2.11]}}}, "hydrogen's_vibrations_in_r²SCAN": {"moving_atoms_with_all_others_held": ["H212"], "harmonic_modes_per_cm": {"start": [1038, 1219, 3381], "top": ["798i", 1354, 1693], "end": [511, 952, 3568]}, "zero_point_energy_to_add_eV": {"barrier": {"H": -0.161, "D": -0.114}, "reverse_barrier": {"H": -0.123, "D": -0.087}, "reaction_energy": {"H": -0.038, "D": -0.027}}}, "rates": {"about": "Estimates as (kT/h) exp(−barrier/kT), with any zero-point term above, and with no entropy or tunnelling. They are for atoms that already lie as at that end, so the supply of a reactant isn't in them. A barrier under 0.15 eV has none, nor has a path with no top between its ends, or an end that is held or that lies over a dip. The isotope ratio is from the harmonic partition functions of the modes above. An error of 0.1 eV is a factor of 18 at 125 °C, and of 6 at 400 °C.", "forward at 125 °C": {"log10_per_second": {"HSE06": -6.3, "HISS": -7.3, "r²SCAN": -7.3, "r²SCAN+rVV10": -7.4, "RPBE": -6.6}, "spread_in_decades": 1.1, "rate_over_that_with_D_for_every_moving_H": 4.1}, "forward at 400 °C": {"log10_per_second": {"HSE06": 1.8, "HISS": 1.2, "r²SCAN": 1.2, "r²SCAN+rVV10": 1.1, "RPBE": 1.6}, "spread_in_decades": 0.7, "rate_over_that_with_D_for_every_moving_H": 2.4}, "reverse at 125 °C": {"log10_per_second": {"HISS": 10.4}, "rate_over_that_with_D_for_every_moving_H": 3.4}, "reverse at 400 °C": {"log10_per_second": {"HISS": 11.7}, "rate_over_that_with_D_for_every_moving_H": 2.3}}, "electrons_in_HSE06": {"gap of Si₀.₅Ge₀.₅, eV": 0.74, "start": {"iao_charges": {"N209": -0.7, "H210": 0.29, "H211": 0.33, "H212": 0.32, "Si104": 1.0, "O144": -0.89}}, "top": {"iao_charges": {"N209": -0.79, "H210": 0.29, "H211": 0.31, "H212": 0.36, "Si104": 0.91, "O144": -0.93}}, "end": {"iao_charges": {"N209": -0.92, "H210": 0.28, "H211": 0.3, "H212": 0.4, "Si104": 0.95, "O144": -0.82}}}, "ends_in_HSE06": {"start": [{"atom": "N209", "bonds_angstrom": {"H210": 1.01, "H212": 1.014, "H211": 1.018, "Si125": 2.049}, "bond_angles_degrees": [104.0, 106.9, 107.1, 109.1, 109.8, 118.9]}, {"atom": "H210", "bonds_angstrom": {"N209": 1.01}}, {"atom": "H211", "bonds_angstrom": {"N209": 1.018}}, {"atom": "H212", "bonds_angstrom": {"N209": 1.014}}, {"atom": "Si104", "bonds_angstrom": {"O196": 1.649, "O144": 1.66, "Si96": 2.307, "Si89": 2.326}, "bond_angles_degrees": [105.1, 106.3, 107.6, 109.2, 109.7, 118.8]}, {"atom": "O144", "bonds_angstrom": {"Si101": 1.655, "Si104": 1.66}, "bond_angles_degrees": [142.2]}], "end": [{"atom": "N209", "bonds_angstrom": {"H210": 1.005, "H211": 1.007, "Si104": 1.743}, "bond_angles_degrees": [108.9, 120.1, 121.4]}, {"atom": "H210", "bonds_angstrom": {"N209": 1.005}}, {"atom": "H211", "bonds_angstrom": {"N209": 1.007}}, {"atom": "H212", "bonds_angstrom": {"O144": 0.966}}, {"atom": "Si104", "bonds_angstrom": {"O196": 1.664, "N209": 1.743, "Si96": 2.316, "Si89": 2.371}, "bond_angles_degrees": [94.8, 98.8, 103.9, 104.3, 111.7, 138.9]}, {"atom": "O144", "bonds_angstrom": {"H212": 0.966, "Si101": 1.66}, "bond_angles_degrees": [114.1]}]}, "near_atoms_in_HSE06_angstrom": {"start": {"H212": [-0.69, -1.96, 1.15], "N209": [-0.73, -2.72, 1.82], "O144": [-0.24, 0.11, -0.76], "H211": [0.0, -2.55, 2.51], "H210": [-1.59, -2.61, 2.33], "Si104": [0.78, -1.06, -1.35], "Si101": [-1.32, 1.27, -1.24], "O173": [0.77, 1.32, 2.36], "O171": [-1.76, 2.16, 0.05], "O197": [2.58, 1.29, 0.37], "O174": [-2.78, -0.94, 0.96], "Si138": [2.35, 1.37, 1.96], "O196": [1.37, -1.86, -0.04], "Si122": [-0.02, 0.4, 3.44], "Si89": [2.28, -0.09, -2.84], "O169": [-1.52, 0.05, 3.01], "O179": [0.8, -1.01, 3.53], "Si96": [-0.42, -2.58, -2.61], "Si135": [-2.97, -0.39, 2.47], "Si94": [-0.27, 2.73, -2.74], "Si105": [-3.35, -2.27, 0.12], "O204": [2.41, -2.58, 2.23], "Si134": [2.38, -1.31, 3.23], "Si131": [2.05, -3.13, 0.74], "O191": [1.04, -4.4, 0.81], "Si125": [-0.57, -4.65, 1.14], "O201": [-0.62, -4.94, 2.79], "O206": [-3.56, -1.64, 3.34], "O200": [-3.89, -3.27, 1.32], "Si117": [-3.99, -3.17, 2.94], "Si137": [-1.55, -4.86, 4.1], "O198": [-2.95, -4.17, 3.65]}, "top, those over 0.1 Å from the start": {"H212": [0.0, 0.0, 0.0], "N209": [0.18, -1.13, 0.4], "O144": [-0.1, 0.58, -1.07], "H211": [-0.77, -1.45, 0.49], "H210": [0.67, -1.37, 1.25], "Si104": [0.98, -1.44, -1.22], "Si101": [-1.41, 1.45, -1.4], "O173": [0.7, 1.23, 2.4], "O171": [-1.92, 2.11, 0.0], "O197": [2.55, 1.37, 0.45], "O174": [-2.69, -1.07, 1.1], "O196": [2.06, -2.55, -0.6], "Si122": [-0.02, 0.26, 3.49], "Si89": [2.21, -0.14, -2.74], "O169": [-1.57, -0.01, 3.19], "O179": [0.76, -1.17, 3.41], "Si135": [-2.99, -0.47, 2.59], "Si94": [-0.33, 2.87, -2.85], "Si105": [-3.35, -2.34, 0.24], "O204": [2.42, -2.62, 2.07], "Si134": [2.35, -1.42, 3.15], "Si131": [2.23, -3.49, 0.71], "O191": [0.99, -4.53, 0.88], "Si125": [-0.6, -4.84, 1.03], "O201": [-0.88, -4.49, 2.6], "O206": [-3.71, -1.66, 3.42], "O200": [-3.95, -3.33, 1.41], "Si117": [-4.09, -3.19, 3.02], "Si137": [-1.61, -4.72, 4.04], "O198": [-3.1, -4.17, 3.83]}, "end, those over 0.1 Å from the start": {"H212": [0.12, 0.73, -0.09], "N209": [0.22, -1.26, 0.46], "O144": [-0.16, 0.6, -1.01], "H211": [-0.73, -0.94, 0.55], "H210": [0.42, -1.91, 1.2], "Si104": [0.98, -1.45, -1.1], "Si101": [-1.49, 1.5, -1.44], "O173": [0.68, 1.22, 2.38], "O171": [-1.94, 2.14, -0.01], "O197": [2.5, 1.39, 0.41], "O174": [-2.7, -1.02, 1.1], "Si138": [2.27, 1.31, 2.0], "O196": [2.07, -2.59, -0.58], "Si122": [-0.02, 0.25, 3.48], "Si89": [2.2, -0.16, -2.67], "O169": [-1.57, -0.02, 3.19], "O179": [0.76, -1.17, 3.45], "Si135": [-3.0, -0.47, 2.6], "Si94": [-0.33, 2.87, -2.87], "Si105": [-3.31, -2.32, 0.24], "O204": [2.42, -2.68, 2.1], "Si134": [2.33, -1.44, 3.13], "Si131": [2.25, -3.53, 0.73], "O191": [1.01, -4.57, 0.89], "Si125": [-0.59, -4.84, 1.03], "O201": [-0.87, -4.48, 2.6], "O206": [-3.72, -1.66, 3.42], "Si117": [-4.08, -3.19, 3.01], "Si137": [-1.6, -4.72, 4.03], "O198": [-3.09, -4.17, 3.83]}}, "other_routes_in_r²SCAN": ["Its top lies 0.00 eV over the given one's, and in it Si104–N209 doesn't change as named."], "run_times": ["r²SCAN relaxation in our DFT code (208 atoms): 57 s on 16 vCPUs (AMD EPYC).", "r²SCAN single point with a search for lower states in our DFT code (208 atoms): 113 s on 16 vCPUs (AMD EPYC).", "sketches of the reaction's routes from a model of springs: 4 s on 2 vCPUs (AMD EPYC).", "searches for saddles and their ends with a learned potential, and not DFT (212 atoms): 227 s on one shared H100.", "r²SCAN single point in our DFT code, 5 runs (212 atoms): 29 to 122 s each on 16 vCPUs (AMD EPYC, Intel Xeon).", "r²SCAN relaxation of a reaction's end in our DFT code, 6 runs (212 atoms): 111 to 359 s each on 16 vCPUs (AMD EPYC, AMD EPYC 9755, Intel Xeon).", "search of the reaction's routes with the learned potential PET-MAD (212 atoms): 867 s on 16 vCPUs (AMD EPYC).", "r²SCAN relaxation of a reaction's end in our DFT code, 4 runs (212 atoms): 12 to 13 s each on one H100.", "r²SCAN elastic band in our DFT code, 2 runs (212 atoms): 38 to 69 s each on one H100.", "r²SCAN single point with a search for lower states in our DFT code, 3 runs (212 atoms): 11 to 12 s each on one H100.", "HSE06 relaxation in our DFT code (208 atoms): 292 s on 16 vCPUs (AMD EPYC).", "HSE06 single point with a search for lower states in our DFT code (208 atoms): 31 s on one H200.", "HSE06 relaxation of a reaction's end in our DFT code, 2 runs (212 atoms): 17 to 18 s each on one H100.", "HSE06 elastic band in our DFT code (212 atoms): 124 s on one H100.", "HSE06 single point with a search for lower states in our DFT code, 3 runs (212 atoms): 34 to 35 s each on one H100.", "HISS single point with a search for lower states in our DFT code, 4 runs (208 to 212 atoms): 48 to 64 s each on one H100.", "RPBE single point with a search for lower states in our DFT code, 3 runs (212 atoms): 10 s each on one H100.", "RPBE single point with a search for lower states in our DFT code (208 atoms): 84 s on 16 vCPUs (AMD EPYC).", "r²SCAN+rVV10 single point with a search for lower states in our DFT code, 3 runs (212 atoms): 11 to 12 s each on one H100.", "r²SCAN+rVV10 single point with a search for lower states in our DFT code (208 atoms): 103 s on 16 vCPUs (AMD EPYC).", "r²SCAN displacements of hydrogen in our DFT code, 3 runs (212 atoms): 233 to 266 s each on 16 vCPUs (AMD EPYC 9755, Intel Xeon 6975P-C)."]}